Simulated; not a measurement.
{"formula": "NaSr2AlP3", "space_group": "C2/m", "property": "elastic stiffness", "method": {"name": "r²SCAN, from the stresses under strains of about 1% with the atoms relaxed, at 0 K", "program": "dft", "known_error": "In our tests of r²SCAN on semiconductors and insulators without moments, the bulk modulus was typically 6% from the measured one (167 crystals), and the shear modulus 4%, mostly too high (57)."}, "notes": ["The constants are the independent ones, in Voigt's notation, with x along a and y in the plane of a and b.", "The first three moduli are a polycrystal's, as Hill's means of Reuss's and Voigt's bounds, and they give the sound speeds and the Debye temperature. The hydrostatic bulk modulus is a single crystal's, in the limit of zero pressure. The minimum conductivity is Cahill's estimate of what vibrations alone would carry in the same solid fully disordered, at high temperature, and isn't the crystal's.", "An elastically stable crystal can still have unstable vibrations."], "values": {"bulk_modulus_GPa": 49.8, "shear_modulus_GPa": 32.9, "young_modulus_GPa": 80.8, "poisson_ratio": 0.23, "elastically_stable": true, "elastic_constants_GPa": {"C11": 79.5, "C12": 33.2, "C13": 23.2, "C22": 107, "C23": 25.6, "C33": 101, "C44": 32.1, "C55": 33.3, "C66": 31.7, "C15": -0.3, "C25": 1.9, "C35": 1.0, "C46": -0.1}, "density_g_per_cm3": 3.14, "hydrostatic_bulk_modulus_GPa": 49.3, "bulk_modulus_bounds_GPa": [49.3, 50.2], "shear_modulus_bounds_GPa": [32.6, 33.1], "universal_anisotropy_index": 0.09, "bulk_over_shear_modulus": 1.51, "young_moduli_along_x_y_z_GPa": [66.7, 90.3, 91.7], "linear_compressibilities_along_x_y_z_per_TPa": [8.5, 5.13, 6.64], "longitudinal_sound_speed_km_per_s": 5.46, "transverse_sound_speed_km_per_s": 3.23, "mean_sound_speed_km_per_s": 3.58, "debye_temperature_K": 370, "minimum_lattice_thermal_conductivity_W_per_m_K": 0.8}, "structure": {"cell": {"a": 13.441, "b": 9.062, "c": 11.541, "beta": 107}, "sites": [["Na", "4g", 0, 0.1967, 0], ["Na", "4i", 0.146, 0, 0.2347], ["Sr", "4e", 0.25, 0.25, 0], ["Sr", "4f", 0.25, 0.25, 0.5], ["Sr", "8j", 0.0297, 0.278, 0.6859], ["Al", "4i", 0.1973, 0, 0.7329], ["Al", "4i", 0.4094, 0, 0.8827], ["P", "4i", 0.0868, 0, 0.5123], ["P", "4i", 0.0896, 0, 0.8618], ["P", "4i", 0.4107, 0, 0.0942], ["P", "4i", 0.4126, 0, 0.4868], ["P", "8j", 0.1839, 0.2959, 0.2279]], "relaxed_in": "r²SCAN", "starting_structure": "a calculated one from the Materials Project"}, "ground_state": {"method": "r²SCAN", "program": "dft", "energy_above_hull_meV_per_atom": 0, "magnetic_order": "none"}, "notes_on_the_results": {"notes": ["The remaining notes are on the crystal's structure and ground state.", "At its size, the gap in r²SCAN is typically 20 to 40% too narrow, by our tests, and can be under half the real one."]}, "run_times": {"this_property": ["r²SCAN relaxation in a fixed cell for the elastic constants, 9 runs (28 atoms, 75 k-points): from 32 s (4 steps) to 72 s (5 steps) on 16 vCPUs (AMD EPYC), summing to 7.8 min.", "r²SCAN single point for the elastic constants (28 atoms, 75 k-points): 14 s on 16 vCPUs (AMD EPYC).", "Together these used 2.1 vCPU-hours."]}}